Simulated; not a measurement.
{"material": "amorphous Ta₀.₆Mg₀.₄O₁.₉ on GaN", "family": "amorphous insulators on GaN and silicon carbide", "design": {"channel": "GaN", "host": "Ta", "guest": "Mg", "share": 0.4, "nitrogen": 0}, "what": "one periodic stack of amorphous Ta₀.₆Mg₀.₄O₁.₉ and GaN(0001), with two interfaces", "formula": "Ga120Mg16Ta24H18N120O85", "method": "Quenched from the melt with the learned potential PET-MAD, and partly relaxed in r²SCAN with the channel's inner planes held. The barriers use this stack's line-up, HSE06 edges for the channel, and dielectric-dependent PBE0 edges for the vibrating glass. The channel is two mirrored halves, whose backs are capped with hydrogen and face each other across a gap.", "check_against_measurements": {"summary": "Barriers for holes were compared with 18 photoemission values from three groups, mostly of simple oxides on GaN. A change of insulator within one group's values was 0.63 eV off, against 1.03 eV for predicting no change, but among the metal oxides alone it was hardly better than predicting no change. Barriers for electrons failed the same check (1.6 eV off, no better than no change), and oxynitrides, the interface's own dipole and the other properties are unchecked.", "properties": {"barrier for holes": {"bar": "missed, with an error in a change of 0.63 eV, where 0.5 was allowed and predicting no change gives 1.03", "least_change_taken_as_resolved": "0.65 eV"}}, "failed": {"barrier for electrons": "an error in a change of 1.63 eV, against a bar of 0.50 and 1.60 for predicting no change"}}, "known_limit": "Against 12 measured cases on GaN and SiC, ten of this method's conduction edges were within about 0.8 eV, as often high as low. MgO's was about 3 eV too low, and that of an oxide of Al and Ti 1.5 eV too high. So a change in the barrier for electrons between insulators was no better than predicting none.", "caveats": ["By our own rule, a cell is partly crystallised if its cations' strongest Bragg peak is over half a perfect crystal's. Glassy ones have 0.15 to 0.4 of it, and some lie between.", "The hybrid's gaps of these glasses can miss those of real films by about 2 eV either way. Silica's is 9.9 eV against a measured 8.9 (Afanas'ev and Stesmans, 2000), and MgO's barriers on GaN are 2.3 eV for holes and 0.1 for electrons, against a measured 1.2 and 2.8 (Supardan and colleagues, 2019)."], "against_photoemission": "This very pair wasn't compared. In the check's Ta₂O₅ on GaN, the insulator's conduction edge over the channel's valence edge is 0.78 eV above one group's measured value, and the barrier for holes is 0.44 eV above one group's measured value. This design may miss by another amount.", "quench_ps": 14.4, "partly_crystallised": false, "strongest_bragg_peak_of_the_cations": 0.449, "barriers_ev": {"electrons": 1.42, "holes": 1.701}, "r2scan_gap_at_one_k_point_ev": 2.397, "largest_force_left_ev_angstrom": 0.092, "structure_from_learned_potential": {"lattice_angstrom": [[9.567, 5.524, 0.0], [-9.567, 5.524, 0.0], [0.0, 0.0, 46.935]], "sites_fractional": [["Ga", 0.0009, 0.4984, 0.5973], ["Ga", 0.1683, 0.8354, 0.5988], ["Ga", 0.0026, 0.0009, 0.5973], ["Ga", 0.1677, 0.3334, 0.5975], ["Ga", 0.3366, 0.6681, 0.598], ["Ga", 0.3335, 0.168, 0.5964], ["Ga", 0.5015, 0.4998, 0.5984], ["Ga", 0.668, 0.8343, 0.5973], ["Ga", 0.5055, 0.0006, 0.5987], ["Ga", 0.6662, 0.3343, 0.5968], ["Ga", 0.837, 0.6687, 0.5978], ["Ga", 0.8367, 0.1686, 0.5982], ["N", 0.1683, 0.668, 0.5853], ["N", 0.337, 0.0006, 0.5849], ["N", 0.1667, 0.167, 0.5833], ["N", 0.3347, 0.5005, 0.5846], ["N", 0.5019, 0.834, 0.5835], ["N", 0.4995, 0.3336, 0.5831], ["N", 0.6693, 0.6673, 0.5845], ["N", 0.8355, 0.001, 0.5842], ["N", 0.6697, 0.168, 0.5845], ["N", 0.8356, 0.5019, 0.584], ["N", 0.0025, 0.8344, 0.5839], ["N", 0.0023, 0.3339, 0.5834], ["Ga", 0.1671, 0.6671, 0.5431], ["Ga", 0.334, 0.9998, 0.543], ["Ga", 0.1665, 0.1667, 0.5422], ["Ga", 0.3337, 0.5, 0.5429], ["Ga", 0.5003, 0.8336, 0.5424], ["Ga", 0.4999, 0.3336, 0.5422], ["Ga", 0.667, 0.6666, 0.5428], ["Ga", 0.8336, 0.0002, 0.5427], ["Ga", 0.667, 0.1665, 0.5428], ["Ga", 0.8337, 0.5004, 0.5425], ["Ga", 0.0004, 0.8335, 0.5425], ["Ga", 0.0002, 0.3331, 0.5424], ["N", 0.0, 0.5, 0.5288], ["N", 0.1667, 0.8333, 0.5288], ["N", 0.0, 0.0, 0.5288], ["N", 0.1667, 0.3333, 0.5288], ["N", 0.3333, 0.6667, 0.5288], ["N", 0.3333, 0.1667, 0.5288], ["N", 0.5, 0.5, 0.5288], ["N", 0.6667, 0.8333, 0.5288], ["N", 0.5, 0.0, 0.5288], ["N", 0.6667, 0.3333, 0.5288], ["N", 0.8333, 0.6667, 0.5288], ["N", 0.8333, 0.1667, 0.5288], ["Ga", 0.0, 0.5, 0.4871], ["Ga", 0.1667, 0.8333, 0.4871], ["Ga", 0.0, 0.0, 0.4871], ["Ga", 0.1667, 0.3333, 0.4871], ["Ga", 0.3333, 0.6667, 0.4871], ["Ga", 0.3333, 0.1667, 0.4871], ["Ga", 0.5, 0.5, 0.4871], ["Ga", 0.6667, 0.8333, 0.4871], ["Ga", 0.5, 0.0, 0.4871], ["Ga", 0.6667, 0.3333, 0.4871], ["Ga", 0.8333, 0.6667, 0.4871], ["Ga", 0.8333, 0.1667, 0.4871], ["N", 0.1667, 0.6667, 0.4735], ["N", 0.3333, 1.0, 0.4735], ["N", 0.1667, 0.1667, 0.4735], ["N", 0.3333, 0.5, 0.4735], ["N", 0.5, 0.8333, 0.4735], ["N", 0.5, 0.3333, 0.4735], ["N", 0.6667, 0.6667, 0.4735], ["N", 0.8333, 1.0, 0.4735], ["N", 0.6667, 0.1667, 0.4735], ["N", 0.8333, 0.5, 0.4735], ["N", 0.0, 0.8333, 0.4735], ["N", 1.0, 0.3333, 0.4735], ["Ga", 0.1667, 0.6667, 0.4318], ["Ga", 0.3333, 1.0, 0.4318], ["Ga", 0.1667, 0.1667, 0.4318], ["Ga", 0.3333, 0.5, 0.4318], ["Ga", 0.5, 0.8333, 0.4318], ["Ga", 0.5, 0.3333, 0.4318], ["Ga", 0.6667, 0.6667, 0.4318], ["Ga", 0.8333, 1.0, 0.4318], ["Ga", 0.6667, 0.1667, 0.4318], ["Ga", 0.8333, 0.5, 0.4318], ["Ga", 0.0, 0.8333, 0.4318], ["Ga", 1.0, 0.3333, 0.4318], ["N", 0.0, 0.5, 0.4182], ["N", 0.1667, 0.8333, 0.4182], ["N", 0.0, 0.0, 0.4182], ["N", 0.1667, 0.3333, 0.4182], ["N", 0.3333, 0.6667, 0.4182], ["N", 0.3333, 0.1667, 0.4182], ["N", 0.5, 0.5, 0.4182], ["N", 0.6667, 0.8333, 0.4182], ["N", 0.5, 0.0, 0.4182], ["N", 0.6667, 0.3333, 0.4182], ["N", 0.8333, 0.6667, 0.4182], ["N", 0.8333, 0.1667, 0.4182], ["Ga", 0.0, 0.5, 0.3765], ["Ga", 0.1667, 0.8333, 0.3765], ["Ga", 0.0, 0.0, 0.3765], ["Ga", 0.1667, 0.3333, 0.3765], ["Ga", 0.3333, 0.6667, 0.3765], ["Ga", 0.3333, 0.1667, 0.3765], ["Ga", 0.5, 0.5, 0.3765], ["Ga", 0.6667, 0.8333, 0.3765], ["Ga", 0.5, 0.0, 0.3765], ["Ga", 0.6667, 0.3333, 0.3765], ["Ga", 0.8333, 0.6667, 0.3765], ["Ga", 0.8333, 0.1667, 0.3765], ["N", 0.1667, 0.6667, 0.3628], ["N", 0.3333, 1.0, 0.3628], ["N", 0.1667, 0.1667, 0.3628], ["N", 0.3333, 0.5, 0.3628], ["N", 0.5, 0.8333, 0.3628], ["N", 0.5, 0.3333, 0.3628], ["N", 0.6667, 0.6667, 0.3628], ["N", 0.8333, 1.0, 0.3628], ["N", 0.6667, 0.1667, 0.3628], ["N", 0.8333, 0.5, 0.3628], ["N", 0.0, 0.8333, 0.3628], ["N", 1.0, 0.3333, 0.3628], ["H", 0.3333, 1.0, 0.3411], ["H", 0.1667, 0.1667, 0.3411], ["H", 0.3333, 0.5, 0.3411], ["H", 0.5, 0.8333, 0.3411], ["H", 0.6667, 0.6667, 0.3411], ["H", 0.6667, 0.1667, 0.3411], ["H", 0.8333, 0.5, 0.3411], ["H", 0.0, 0.8333, 0.3411], ["H", 1.0, 0.3333, 0.3411], ["Ga", 0.0006, 0.4983, 0.9979], ["Ga", 0.1633, 0.8328, 0.0016], ["Ga", 0.0009, 0.0009, 0.0009], ["Ga", 0.1645, 0.3308, 0.0003], ["Ga", 0.3285, 0.6677, 0.0018], ["Ga", 0.3322, 0.1666, 0.0022], ["Ga", 0.4991, 0.4987, 0.0016], ["Ga", 0.6647, 0.8325, 0.9994], ["Ga", 0.5014, 0.9996, 0.9989], ["Ga", 0.6648, 0.3323, 0.001], ["Ga", 0.8326, 0.6672, 0.001], ["Ga", 0.8302, 0.169, 0.9981], ["N", 0.1618, 0.6655, 0.0145], ["N", 0.335, 0.9986, 0.013], ["N", 0.1645, 0.1661, 0.0151], ["N", 0.3312, 0.5, 0.0132], ["N", 0.5002, 0.8337, 0.0137], ["N", 0.4997, 0.3334, 0.0146], ["N", 0.6652, 0.6678, 0.0136], ["N", 0.8312, 0.0008, 0.012], ["N", 0.6647, 0.1645, 0.0137], ["N", 0.8334, 0.4997, 0.0127], ["N", 0.9979, 0.8345, 0.015], ["N", 0.9971, 0.3308, 0.0132], ["Ga", 0.1653, 0.6659, 0.0556], ["Ga", 0.3342, 0.9995, 0.0552], ["Ga", 0.166, 0.1666, 0.056], ["Ga", 0.3327, 0.4997, 0.0553], ["Ga", 0.5006, 0.834, 0.0553], ["Ga", 0.5004, 0.3333, 0.0559], ["Ga", 0.6669, 0.6675, 0.0554], ["Ga", 0.8331, 0.0006, 0.0546], ["Ga", 0.6667, 0.1659, 0.0551], ["Ga", 0.8342, 0.5, 0.0548], ["Ga", 0.9999, 0.8338, 0.0559], ["Ga", 0.9992, 0.3329, 0.0547], ["N", 0.0, 0.5, 0.069], ["N", 0.1667, 0.8333, 0.069], ["N", 0.0, 0.0, 0.069], ["N", 0.1667, 0.3333, 0.069], ["N", 0.3333, 0.6667, 0.069], ["N", 0.3333, 0.1667, 0.069], ["N", 0.5, 0.5, 0.069], ["N", 0.6667, 0.8333, 0.069], ["N", 0.5, 0.0, 0.069], ["N", 0.6667, 0.3333, 0.069], ["N", 0.8333, 0.6667, 0.069], ["N", 0.8333, 0.1667, 0.069], ["Ga", 0.0, 0.5, 0.1107], ["Ga", 0.1667, 0.8333, 0.1107], ["Ga", 0.0, 0.0, 0.1107], ["Ga", 0.1667, 0.3333, 0.1107], ["Ga", 0.3333, 0.6667, 0.1107], ["Ga", 0.3333, 0.1667, 0.1107], ["Ga", 0.5, 0.5, 0.1107], ["Ga", 0.6667, 0.8333, 0.1107], ["Ga", 0.5, 0.0, 0.1107], ["Ga", 0.6667, 0.3333, 0.1107], ["Ga", 0.8333, 0.6667, 0.1107], ["Ga", 0.8333, 0.1667, 0.1107], ["N", 0.1667, 0.6667, 0.1243], ["N", 0.3333, 1.0, 0.1243], ["N", 0.1667, 0.1667, 0.1243], ["N", 0.3333, 0.5, 0.1243], ["N", 0.5, 0.8333, 0.1243], ["N", 0.5, 0.3333, 0.1243], ["N", 0.6667, 0.6667, 0.1243], ["N", 0.8333, 1.0, 0.1243], ["N", 0.6667, 0.1667, 0.1243], ["N", 0.8333, 0.5, 0.1243], ["N", 0.0, 0.8333, 0.1243], ["N", 1.0, 0.3333, 0.1243], ["Ga", 0.1667, 0.6667, 0.166], ["Ga", 0.3333, 1.0, 0.166], ["Ga", 0.1667, 0.1667, 0.166], ["Ga", 0.3333, 0.5, 0.166], ["Ga", 0.5, 0.8333, 0.166], ["Ga", 0.5, 0.3333, 0.166], ["Ga", 0.6667, 0.6667, 0.166], ["Ga", 0.8333, 1.0, 0.166], ["Ga", 0.6667, 0.1667, 0.166], ["Ga", 0.8333, 0.5, 0.166], ["Ga", 0.0, 0.8333, 0.166], ["Ga", 1.0, 0.3333, 0.166], ["N", 0.0, 0.5, 0.1796], ["N", 0.1667, 0.8333, 0.1796], ["N", 0.0, 0.0, 0.1796], ["N", 0.1667, 0.3333, 0.1796], ["N", 0.3333, 0.6667, 0.1796], ["N", 0.3333, 0.1667, 0.1796], ["N", 0.5, 0.5, 0.1796], ["N", 0.6667, 0.8333, 0.1796], ["N", 0.5, 0.0, 0.1796], ["N", 0.6667, 0.3333, 0.1796], ["N", 0.8333, 0.6667, 0.1796], ["N", 0.8333, 0.1667, 0.1796], ["Ga", 0.0, 0.5, 0.2213], ["Ga", 0.1667, 0.8333, 0.2213], ["Ga", 0.0, 0.0, 0.2213], ["Ga", 0.1667, 0.3333, 0.2213], ["Ga", 0.3333, 0.6667, 0.2213], ["Ga", 0.3333, 0.1667, 0.2213], ["Ga", 0.5, 0.5, 0.2213], ["Ga", 0.6667, 0.8333, 0.2213], ["Ga", 0.5, 0.0, 0.2213], ["Ga", 0.6667, 0.3333, 0.2213], ["Ga", 0.8333, 0.6667, 0.2213], ["Ga", 0.8333, 0.1667, 0.2213], ["N", 0.1667, 0.6667, 0.235], ["N", 0.3333, 1.0, 0.235], ["N", 0.1667, 0.1667, 0.235], ["N", 0.3333, 0.5, 0.235], ["N", 0.5, 0.8333, 0.235], ["N", 0.5, 0.3333, 0.235], ["N", 0.6667, 0.6667, 0.235], ["N", 0.8333, 1.0, 0.235], ["N", 0.6667, 0.1667, 0.235], ["N", 0.8333, 0.5, 0.235], ["N", 0.0, 0.8333, 0.235], ["N", 1.0, 0.3333, 0.235], ["H", 0.3333, 1.0, 0.2567], ["H", 0.1667, 0.1667, 0.2567], ["H", 0.3333, 0.5, 0.2567], ["H", 0.5, 0.8333, 0.2567], ["H", 0.6667, 0.6667, 0.2567], ["H", 0.6667, 0.1667, 0.2567], ["H", 0.8333, 0.5, 0.2567], ["H", 0.0, 0.8333, 0.2567], ["H", 1.0, 0.3333, 0.2567], ["O", 0.8568, 0.6799, 0.6378], ["Ta", 0.9852, 0.3323, 0.6628], ["O", 0.9074, 0.1803, 0.8541], ["O", 0.5628, 0.4705, 0.8259], ["O", 0.8196, 0.1744, 0.9578], ["O", 0.4493, 0.9842, 0.869], ["Mg", 0.6705, 0.6633, 0.6608], ["O", 0.6351, 0.5799, 0.9032], ["O", 0.2818, 0.0472, 0.8208], ["O", 0.3062, 0.1692, 0.9642], ["Mg", 0.9955, 0.6937, 0.7836], ["Ta", 0.9208, 0.3902, 0.7783], ["O", 0.4697, 0.1245, 0.9163], ["O", 0.0821, 0.5976, 0.8472], ["O", 0.8356, 0.4913, 0.7931], ["Mg", 0.7435, 0.4728, 0.8322], ["Mg", 0.6481, 0.1388, 0.6838], ["O", 0.666, 0.4885, 0.6808], ["Mg", 0.0106, 0.3324, 0.9389], ["O", 0.8288, 0.7267, 0.7761], ["Ta", 0.7694, 0.7409, 0.8798], ["O", 0.4203, 0.6347, 0.8012], ["O", 0.3661, 0.7086, 0.8539], ["O", 0.01, 0.0007, 0.6372], ["O", 0.3295, 0.3181, 0.9134], ["O", 0.9819, 0.467, 0.6362], ["O", 0.9289, 0.6184, 0.7406], ["O", 0.8283, 0.319, 0.6807], ["O", 0.8514, 0.8416, 0.6799], ["O", 0.5665, 0.8269, 0.743], ["Ta", 0.5289, 0.868, 0.8604], ["O", 0.0134, 0.7084, 0.9134], ["O", 0.5495, 0.7147, 0.6852], ["O", 0.961, 0.262, 0.7995], ["O", 0.6954, 0.9808, 0.6872], ["O", 0.5474, 0.504, 0.7672], ["O", 0.5654, 0.874, 0.9024], ["Ta", 0.301, 0.9672, 0.7873], ["O", 0.0954, 0.5464, 0.7902], ["Mg", 0.767, 0.156, 0.8219], ["Mg", 0.9861, 0.0952, 0.879], ["O", 0.861, 0.957, 0.7381], ["O", 0.1729, 0.8989, 0.8686], ["O", 0.5248, 0.9955, 0.9577], ["Mg", 0.5078, 0.8342, 0.7867], ["O", 0.3359, 0.3123, 0.6815], ["Ta", 0.7043, 0.8536, 0.7165], ["O", 0.8512, 0.8533, 0.9142], ["O", 0.4099, 0.1587, 0.7705], ["O", 0.0093, 0.4049, 0.8987], ["Ta", 0.0071, 0.8318, 0.6639], ["Ta", 0.3177, 0.9697, 0.8979], ["O", 0.2213, 0.7148, 0.7306], ["Mg", 0.9607, 0.9304, 0.7693], ["Ta", 0.1773, 0.1825, 0.6625], ["Ta", 0.4462, 0.4779, 0.7996], ["O", 0.3281, 0.7068, 0.9635], ["O", 0.2685, 0.3077, 0.7971], ["Mg", 0.3453, 0.9961, 0.6604], ["O", 0.1316, 0.8214, 0.9628], ["Mg", 0.8285, 0.4911, 0.6583], ["O", 0.1319, 0.8939, 0.7684], ["O", 0.8436, 0.6964, 0.9622], ["Mg", 0.4261, 0.8782, 0.7272], ["Ta", 0.6526, 0.1916, 0.9334], ["O", 0.5173, 0.4972, 0.637], ["Mg", 0.8341, 0.0146, 0.9365], ["Ta", 0.4855, 0.817, 0.9389], ["Ta", 0.7389, 0.5811, 0.75], ["Ta", 0.1859, 0.1752, 0.9375], ["Ta", 0.5152, 0.3458, 0.6621], ["O", 0.3243, 0.1792, 0.6358], ["O", 0.7699, 0.3163, 0.846], ["O", 0.6488, 0.8402, 0.9584], ["O", 0.7588, 0.124, 0.9057], ["O", 0.3079, 0.82, 0.917], ["O", 0.669, 0.8387, 0.6367], ["O", 0.7038, 0.6746, 0.7226], ["O", 0.1562, 0.0054, 0.6802], ["O", 0.1928, 0.4336, 0.833], ["O", 0.1518, 0.315, 0.6369], ["Mg", 0.8406, 0.0009, 0.6575], ["O", 0.1565, 0.3081, 0.961], ["O", 0.3621, 0.6851, 0.6369], ["O", 0.4593, 0.9656, 0.7682], ["O", 0.6698, 0.375, 0.7436], ["O", 0.8558, 0.1695, 0.6372], ["O", 0.9725, 0.4121, 0.7406], ["O", 0.5765, 0.0951, 0.7232], ["O", 0.0275, 0.4946, 0.9599], ["O", 0.1617, 0.8535, 0.638], ["O", 0.9307, 0.9103, 0.8622], ["O", 0.5135, 0.4958, 0.9624], ["Ta", 0.0921, 0.959, 0.8366], ["O", 0.2942, 0.8024, 0.8051], ["Ta", 0.0579, 0.5872, 0.7157], ["O", 0.735, 0.3363, 0.9065], ["Ta", 0.847, 0.286, 0.8807], ["O", 0.1029, 0.4841, 0.6889], ["O", 0.1724, 0.0083, 0.9176], ["O", 0.0223, 0.7895, 0.8203], ["O", 0.6586, 0.3495, 0.6352], ["O", 0.4937, 0.1776, 0.6767], ["Ta", 0.4971, 0.8178, 0.6606], ["Mg", 0.1473, 0.6703, 0.9413], ["Mg", 0.0239, 0.692, 0.872], ["O", 0.1474, 0.1651, 0.8527], ["O", 0.6432, 0.7718, 0.8605], ["O", 0.0188, 0.1579, 0.9177], ["O", 0.0277, 0.0455, 0.8054], ["O", 0.0008, 0.6764, 0.6852], ["O", 0.8255, 0.6261, 0.8619], ["O", 0.7255, 0.2125, 0.782], ["Ta", 0.4739, 0.4966, 0.9249], ["O", 0.6105, 0.9551, 0.8249], ["O", 0.649, 0.3004, 0.9625], ["Ta", 0.1068, 0.2439, 0.8208], ["O", 0.0053, 0.0004, 0.9604], ["Ta", 0.2188, 0.6164, 0.8241], ["Ta", 0.5817, 0.1889, 0.7555], ["Ta", 0.987, 0.8222, 0.9393], ["O", 0.5073, 0.9856, 0.6379], ["O", 0.4112, 0.6193, 0.922], ["O", 0.398, 0.8721, 0.6855], ["O", 0.0198, 0.1839, 0.6804]]}, "structure_after_r2scan": {"lattice_angstrom": [[9.567, 5.524, 0.0], [-9.567, 5.524, 0.0], [0.0, 0.0, 46.935]], "sites_fractional": [["Ga", 0.001, 0.4968, 0.5974], ["Ga", 0.1679, 0.8337, 0.599], ["Ga", 0.0029, 0.9996, 0.5973], ["Ga", 0.1677, 0.332, 0.5975], ["Ga", 0.3368, 0.6667, 0.5979], ["Ga", 0.3334, 0.1669, 0.5962], ["Ga", 0.5014, 0.4981, 0.5981], ["Ga", 0.6678, 0.8325, 0.597], ["Ga", 0.5062, 0.999, 0.5988], ["Ga", 0.6657, 0.3325, 0.5967], ["Ga", 0.8376, 0.667, 0.5979], ["Ga", 0.8369, 0.1676, 0.5982], ["N", 0.1683, 0.6667, 0.5854], ["N", 0.3369, 0.9991, 0.5852], ["N", 0.1666, 0.1659, 0.5834], ["N", 0.3347, 0.4991, 0.5846], ["N", 0.502, 0.8327, 0.5835], ["N", 0.4995, 0.3323, 0.5831], ["N", 0.6698, 0.6656, 0.5845], ["N", 0.8358, 0.9999, 0.5843], ["N", 0.6698, 0.1666, 0.5845], ["N", 0.8357, 0.5003, 0.5842], ["N", 0.0027, 0.8332, 0.5841], ["N", 0.0025, 0.3326, 0.5835], ["Ga", 0.167, 0.6669, 0.5431], ["Ga", 0.3341, 0.9996, 0.5431], ["Ga", 0.1664, 0.1667, 0.5422], ["Ga", 0.3336, 0.4999, 0.5429], ["Ga", 0.5003, 0.8335, 0.5424], ["Ga", 0.4999, 0.3335, 0.5421], ["Ga", 0.6672, 0.6665, 0.5428], ["Ga", 0.8338, 0.0002, 0.5427], ["Ga", 0.667, 0.1663, 0.5428], ["Ga", 0.8337, 0.5003, 0.5426], ["Ga", 0.0004, 0.8333, 0.5426], ["Ga", 0.0002, 0.333, 0.5424], ["N", 0.0, 0.5, 0.5288], ["N", 0.1667, 0.8333, 0.5288], ["N", 0.0, 0.0, 0.5288], ["N", 0.1667, 0.3333, 0.5288], ["N", 0.3333, 0.6667, 0.5288], ["N", 0.3333, 0.1667, 0.5288], ["N", 0.5, 0.5, 0.5288], ["N", 0.6667, 0.8333, 0.5288], ["N", 0.5, 0.0, 0.5288], ["N", 0.6667, 0.3333, 0.5288], ["N", 0.8333, 0.6667, 0.5288], ["N", 0.8333, 0.1667, 0.5288], ["Ga", 0.0, 0.5, 0.4871], ["Ga", 0.1667, 0.8333, 0.4871], ["Ga", 0.0, 0.0, 0.4871], ["Ga", 0.1667, 0.3333, 0.4871], ["Ga", 0.3333, 0.6667, 0.4871], ["Ga", 0.3333, 0.1667, 0.4871], ["Ga", 0.5, 0.5, 0.4871], ["Ga", 0.6667, 0.8333, 0.4871], ["Ga", 0.5, 0.0, 0.4871], ["Ga", 0.6667, 0.3333, 0.4871], ["Ga", 0.8333, 0.6667, 0.4871], ["Ga", 0.8333, 0.1667, 0.4871], ["N", 0.1667, 0.6667, 0.4735], ["N", 0.3333, 1.0, 0.4735], ["N", 0.1667, 0.1667, 0.4735], ["N", 0.3333, 0.5, 0.4735], ["N", 0.5, 0.8333, 0.4735], ["N", 0.5, 0.3333, 0.4735], ["N", 0.6667, 0.6667, 0.4735], ["N", 0.8333, 1.0, 0.4735], ["N", 0.6667, 0.1667, 0.4735], ["N", 0.8333, 0.5, 0.4735], ["N", 0.0, 0.8333, 0.4735], ["N", 1.0, 0.3333, 0.4735], ["Ga", 0.1667, 0.6667, 0.4318], ["Ga", 0.3333, 1.0, 0.4318], ["Ga", 0.1667, 0.1667, 0.4318], ["Ga", 0.3333, 0.5, 0.4318], ["Ga", 0.5, 0.8333, 0.4318], ["Ga", 0.5, 0.3333, 0.4318], ["Ga", 0.6667, 0.6667, 0.4318], ["Ga", 0.8333, 1.0, 0.4318], ["Ga", 0.6667, 0.1667, 0.4318], ["Ga", 0.8333, 0.5, 0.4318], ["Ga", 0.0, 0.8333, 0.4318], ["Ga", 1.0, 0.3333, 0.4318], ["N", 0.0, 0.5, 0.4182], ["N", 0.1667, 0.8333, 0.4182], ["N", 0.0, 0.0, 0.4182], ["N", 0.1667, 0.3333, 0.4182], ["N", 0.3333, 0.6667, 0.4182], ["N", 0.3333, 0.1667, 0.4182], ["N", 0.5, 0.5, 0.4182], ["N", 0.6667, 0.8333, 0.4182], ["N", 0.5, 0.0, 0.4182], ["N", 0.6667, 0.3333, 0.4182], ["N", 0.8333, 0.6667, 0.4182], ["N", 0.8333, 0.1667, 0.4182], ["Ga", 0.0, 0.5, 0.3765], ["Ga", 0.1667, 0.8333, 0.3765], ["Ga", 0.0, 0.0, 0.3765], ["Ga", 0.1667, 0.3333, 0.3765], ["Ga", 0.3333, 0.6667, 0.3765], ["Ga", 0.3333, 0.1667, 0.3765], ["Ga", 0.5, 0.5, 0.3765], ["Ga", 0.6667, 0.8333, 0.3765], ["Ga", 0.5, 0.0, 0.3765], ["Ga", 0.6667, 0.3333, 0.3765], ["Ga", 0.8333, 0.6667, 0.3765], ["Ga", 0.8333, 0.1667, 0.3765], ["N", 0.1667, 0.6667, 0.3628], ["N", 0.3333, 1.0, 0.3628], ["N", 0.1667, 0.1667, 0.3628], ["N", 0.3333, 0.5, 0.3628], ["N", 0.5, 0.8333, 0.3628], ["N", 0.5, 0.3333, 0.3628], ["N", 0.6667, 0.6667, 0.3628], ["N", 0.8333, 1.0, 0.3628], ["N", 0.6667, 0.1667, 0.3628], ["N", 0.8333, 0.5, 0.3628], ["N", 0.0, 0.8333, 0.3628], ["N", 1.0, 0.3333, 0.3628], ["H", 0.3333, 1.0, 0.3411], ["H", 0.1667, 0.1667, 0.3411], ["H", 0.3333, 0.5, 0.3411], ["H", 0.5, 0.8333, 0.3411], ["H", 0.6667, 0.6667, 0.3411], ["H", 0.6667, 0.1667, 0.3411], ["H", 0.8333, 0.5, 0.3411], ["H", 0.0, 0.8333, 0.3411], ["H", 1.0, 0.3333, 0.3411], ["Ga", 0.0006, 0.4989, 0.997], ["Ga", 0.1625, 0.8331, 0.0009], ["Ga", 0.9999, 0.0013, 0.0006], ["Ga", 0.1629, 0.331, 0.9997], ["Ga", 0.3283, 0.6689, 0.0011], ["Ga", 0.3309, 0.1682, 0.0016], ["Ga", 0.4994, 0.4995, 0.0004], ["Ga", 0.6636, 0.8335, 0.9992], ["Ga", 0.5005, 0.9999, 0.9993], ["Ga", 0.6657, 0.3343, 0.0025], ["Ga", 0.8329, 0.6683, 0.0003], ["Ga", 0.8307, 0.1701, 0.9993], ["N", 0.1616, 0.6662, 0.0141], ["N", 0.3337, 1.0, 0.0127], ["N", 0.1633, 0.1668, 0.0149], ["N", 0.3313, 0.5008, 0.0124], ["N", 0.4994, 0.8343, 0.0137], ["N", 0.4982, 0.3346, 0.0145], ["N", 0.665, 0.6683, 0.0131], ["N", 0.8306, 0.0003, 0.0124], ["N", 0.6635, 0.1647, 0.0144], ["N", 0.8354, 0.5022, 0.0129], ["N", 0.9979, 0.8354, 0.0146], ["N", 0.9983, 0.3339, 0.0134], ["Ga", 0.1651, 0.6659, 0.0552], ["Ga", 0.3338, 0.9998, 0.055], ["Ga", 0.1657, 0.1668, 0.0557], ["Ga", 0.3327, 0.4997, 0.0548], ["Ga", 0.5003, 0.8339, 0.0552], ["Ga", 0.4997, 0.3336, 0.0558], ["Ga", 0.6668, 0.6673, 0.055], ["Ga", 0.833, 0.0003, 0.0546], ["Ga", 0.6664, 0.1657, 0.0555], ["Ga", 0.8351, 0.501, 0.0548], ["Ga", 0.9998, 0.8339, 0.0556], ["Ga", 0.9997, 0.3338, 0.0548], ["N", 0.0, 0.5, 0.069], ["N", 0.1667, 0.8333, 0.069], ["N", 0.0, 0.0, 0.069], ["N", 0.1667, 0.3333, 0.069], ["N", 0.3333, 0.6667, 0.069], ["N", 0.3333, 0.1667, 0.069], ["N", 0.5, 0.5, 0.069], ["N", 0.6667, 0.8333, 0.069], ["N", 0.5, 0.0, 0.069], ["N", 0.6667, 0.3333, 0.069], ["N", 0.8333, 0.6667, 0.069], ["N", 0.8333, 0.1667, 0.069], ["Ga", 0.0, 0.5, 0.1107], ["Ga", 0.1667, 0.8333, 0.1107], ["Ga", 0.0, 0.0, 0.1107], ["Ga", 0.1667, 0.3333, 0.1107], ["Ga", 0.3333, 0.6667, 0.1107], ["Ga", 0.3333, 0.1667, 0.1107], ["Ga", 0.5, 0.5, 0.1107], ["Ga", 0.6667, 0.8333, 0.1107], ["Ga", 0.5, 0.0, 0.1107], ["Ga", 0.6667, 0.3333, 0.1107], ["Ga", 0.8333, 0.6667, 0.1107], ["Ga", 0.8333, 0.1667, 0.1107], ["N", 0.1667, 0.6667, 0.1243], ["N", 0.3333, 1.0, 0.1243], ["N", 0.1667, 0.1667, 0.1243], ["N", 0.3333, 0.5, 0.1243], ["N", 0.5, 0.8333, 0.1243], ["N", 0.5, 0.3333, 0.1243], ["N", 0.6667, 0.6667, 0.1243], ["N", 0.8333, 1.0, 0.1243], ["N", 0.6667, 0.1667, 0.1243], ["N", 0.8333, 0.5, 0.1243], ["N", 0.0, 0.8333, 0.1243], ["N", 1.0, 0.3333, 0.1243], ["Ga", 0.1667, 0.6667, 0.166], ["Ga", 0.3333, 1.0, 0.166], ["Ga", 0.1667, 0.1667, 0.166], ["Ga", 0.3333, 0.5, 0.166], ["Ga", 0.5, 0.8333, 0.166], ["Ga", 0.5, 0.3333, 0.166], ["Ga", 0.6667, 0.6667, 0.166], ["Ga", 0.8333, 1.0, 0.166], ["Ga", 0.6667, 0.1667, 0.166], ["Ga", 0.8333, 0.5, 0.166], ["Ga", 0.0, 0.8333, 0.166], ["Ga", 1.0, 0.3333, 0.166], ["N", 0.0, 0.5, 0.1796], ["N", 0.1667, 0.8333, 0.1796], ["N", 0.0, 0.0, 0.1796], ["N", 0.1667, 0.3333, 0.1796], ["N", 0.3333, 0.6667, 0.1796], ["N", 0.3333, 0.1667, 0.1796], ["N", 0.5, 0.5, 0.1796], ["N", 0.6667, 0.8333, 0.1796], ["N", 0.5, 0.0, 0.1796], ["N", 0.6667, 0.3333, 0.1796], ["N", 0.8333, 0.6667, 0.1796], ["N", 0.8333, 0.1667, 0.1796], ["Ga", 0.0, 0.5, 0.2213], ["Ga", 0.1667, 0.8333, 0.2213], ["Ga", 0.0, 0.0, 0.2213], ["Ga", 0.1667, 0.3333, 0.2213], ["Ga", 0.3333, 0.6667, 0.2213], ["Ga", 0.3333, 0.1667, 0.2213], ["Ga", 0.5, 0.5, 0.2213], ["Ga", 0.6667, 0.8333, 0.2213], ["Ga", 0.5, 0.0, 0.2213], ["Ga", 0.6667, 0.3333, 0.2213], ["Ga", 0.8333, 0.6667, 0.2213], ["Ga", 0.8333, 0.1667, 0.2213], ["N", 0.1667, 0.6667, 0.235], ["N", 0.3333, 1.0, 0.235], ["N", 0.1667, 0.1667, 0.235], ["N", 0.3333, 0.5, 0.235], ["N", 0.5, 0.8333, 0.235], ["N", 0.5, 0.3333, 0.235], ["N", 0.6667, 0.6667, 0.235], ["N", 0.8333, 1.0, 0.235], ["N", 0.6667, 0.1667, 0.235], ["N", 0.8333, 0.5, 0.235], ["N", 0.0, 0.8333, 0.235], ["N", 1.0, 0.3333, 0.235], ["H", 0.3333, 1.0, 0.2567], ["H", 0.1667, 0.1667, 0.2567], ["H", 0.3333, 0.5, 0.2567], ["H", 0.5, 0.8333, 0.2567], ["H", 0.6667, 0.6667, 0.2567], ["H", 0.6667, 0.1667, 0.2567], ["H", 0.8333, 0.5, 0.2567], ["H", 0.0, 0.8333, 0.2567], ["H", 1.0, 0.3333, 0.2567], ["O", 0.8583, 0.6755, 0.6382], ["Ta", 0.9869, 0.331, 0.6628], ["O", 0.7911, 0.1118, 0.8603], ["O", 0.5382, 0.4818, 0.8285], ["O", 0.8194, 0.1749, 0.9602], ["O", 0.4695, 0.0094, 0.871], ["Mg", 0.6706, 0.6591, 0.6602], ["O", 0.6257, 0.5864, 0.9], ["O", 0.2814, 0.0726, 0.8192], ["O", 0.3005, 0.1748, 0.9639], ["Mg", 0.0093, 0.7136, 0.7861], ["Ta", 0.9151, 0.421, 0.7764], ["O", 0.4502, 0.1268, 0.9197], ["O", 0.1167, 0.6201, 0.8508], ["O", 0.8128, 0.5056, 0.7938], ["Mg", 0.7212, 0.4804, 0.8324], ["Mg", 0.6488, 0.1354, 0.6816], ["O", 0.6644, 0.4853, 0.6805], ["Mg", 0.9952, 0.3253, 0.938], ["O", 0.8512, 0.75, 0.7751], ["Ta", 0.7688, 0.7507, 0.8792], ["O", 0.4289, 0.6654, 0.7974], ["O", 0.397, 0.7479, 0.8501], ["O", 0.011, 0.9988, 0.6373], ["O", 0.321, 0.3194, 0.9126], ["O", 0.9826, 0.4656, 0.6363], ["O", 0.9385, 0.5985, 0.7477], ["O", 0.8293, 0.3168, 0.6805], ["O", 0.8497, 0.8377, 0.6796], ["O", 0.5774, 0.838, 0.7417], ["Ta", 0.5627, 0.9074, 0.8581], ["O", 0.0168, 0.7188, 0.9106], ["O", 0.5524, 0.711, 0.6852], ["O", 0.964, 0.2908, 0.8025], ["O", 0.6955, 0.9772, 0.6858], ["O", 0.56, 0.5235, 0.7712], ["O", 0.5695, 0.8733, 0.9019], ["Ta", 0.3074, 0.9885, 0.7866], ["O", 0.0823, 0.5645, 0.7933], ["Mg", 0.7604, 0.1735, 0.8204], ["Mg", 0.9618, 0.1148, 0.8766], ["O", 0.8703, 0.9666, 0.7351], ["O", 0.1848, 0.928, 0.867], ["O", 0.5205, 0.998, 0.958], ["Mg", 0.5337, 0.8583, 0.7837], ["O", 0.3343, 0.307, 0.6817], ["Ta", 0.7113, 0.8533, 0.7152], ["O", 0.8457, 0.8519, 0.9145], ["O", 0.4196, 0.1744, 0.7685], ["O", 0.9753, 0.3732, 0.8948], ["Ta", 0.0067, 0.8257, 0.6647], ["Ta", 0.3209, 0.9777, 0.8974], ["O", 0.2295, 0.7133, 0.7308], ["Mg", 0.9769, 0.9475, 0.7654], ["Ta", 0.1756, 0.1777, 0.6625], ["Ta", 0.4336, 0.496, 0.8004], ["O", 0.326, 0.7111, 0.9631], ["O", 0.2735, 0.3183, 0.7885], ["Mg", 0.3447, 0.9904, 0.6605], ["O", 0.1307, 0.822, 0.9621], ["Mg", 0.8248, 0.4831, 0.6584], ["O", 0.1413, 0.9105, 0.767], ["O", 0.8466, 0.6966, 0.9615], ["Mg", 0.4305, 0.8818, 0.7269], ["Ta", 0.6328, 0.1872, 0.9364], ["O", 0.5165, 0.4931, 0.6368], ["Mg", 0.8277, 0.0143, 0.9374], ["Ta", 0.4836, 0.8165, 0.9374], ["Ta", 0.742, 0.5868, 0.7544], ["Ta", 0.1779, 0.1749, 0.9367], ["Ta", 0.5127, 0.3423, 0.6622], ["O", 0.3222, 0.1773, 0.6355], ["O", 0.7584, 0.3281, 0.845], ["O", 0.6447, 0.8429, 0.9585], ["O", 0.7349, 0.127, 0.9119], ["O", 0.3118, 0.8262, 0.9159], ["O", 0.6695, 0.834, 0.6364], ["O", 0.7154, 0.6774, 0.7245], ["O", 0.1548, 0.0014, 0.6804], ["O", 0.2368, 0.4612, 0.825], ["O", 0.1508, 0.3125, 0.637], ["Mg", 0.8413, 0.9982, 0.6567], ["O", 0.1452, 0.3049, 0.9605], ["O", 0.3638, 0.683, 0.6367], ["O", 0.4621, 0.9758, 0.7675], ["O", 0.6834, 0.3851, 0.7431], ["O", 0.8554, 0.1679, 0.6372], ["O", 0.9918, 0.4112, 0.7416], ["O", 0.5831, 0.1002, 0.7217], ["O", 0.0255, 0.4961, 0.9586], ["O", 0.1596, 0.8479, 0.6385], ["O", 0.9382, 0.9302, 0.863], ["O", 0.5119, 0.4977, 0.961], ["Ta", 0.0929, 0.9826, 0.8365], ["O", 0.2817, 0.819, 0.8051], ["Ta", 0.0653, 0.584, 0.717], ["O", 0.6984, 0.3305, 0.9068], ["Ta", 0.7984, 0.2759, 0.8817], ["O", 0.1055, 0.4842, 0.6889], ["O", 0.1664, 0.0074, 0.918], ["O", 0.0244, 0.8089, 0.8224], ["O", 0.6567, 0.3441, 0.6352], ["O", 0.492, 0.1732, 0.6761], ["Ta", 0.4988, 0.8141, 0.6607], ["Mg", 0.149, 0.6746, 0.9405], ["Mg", 0.0299, 0.7137, 0.8678], ["O", 0.1187, 0.1912, 0.8484], ["O", 0.6591, 0.7955, 0.8574], ["O", 0.0086, 0.1548, 0.9166], ["O", 0.0334, 0.0617, 0.8015], ["O", 0.001, 0.6777, 0.6884], ["O", 0.8265, 0.6399, 0.8603], ["O", 0.7352, 0.2288, 0.7804], ["Ta", 0.4694, 0.497, 0.9236], ["O", 0.6101, 0.9724, 0.8197], ["O", 0.6521, 0.3113, 0.9643], ["Ta", 0.1157, 0.2628, 0.8122], ["O", 0.0011, 0.0, 0.9602], ["Ta", 0.2399, 0.6437, 0.8235], ["Ta", 0.5881, 0.196, 0.7535], ["Ta", 0.9876, 0.8248, 0.9381], ["O", 0.5104, 0.9832, 0.638], ["O", 0.4047, 0.6191, 0.9222], ["O", 0.3998, 0.8695, 0.6854], ["O", 0.0194, 0.1817, 0.6803]]}, "definitions": "The barrier for holes is the channel's valence edge less the insulator's, and that for electrons is the insulator's conduction edge less the channel's. By our own rule, the glass's valence edge passes over one filled level for every 20 anions, which in oxides usually puts it 0.2 to 0.7 eV under the highest, and with nitrogen can put it further. Its conduction edge passes over up to as many empty levels that are spread over fewer than ten atoms.", "run_times": ["r²SCAN and HSE06 on the channel's crystal (4 atoms): 11 s on 16 vCPUs (Intel Xeon).", "melt, quench and vibrations of the glass with PET-MAD, 6 runs (107 atoms): 2,184 to 2,443 s each on 4 vCPUs (AMD EPYC).", "r²SCAN relaxation of the glass in the DFT code, 6 runs (107 atoms): 145 to 549 s each on 16 vCPUs (AMD EPYC, Intel Xeon).", "levels of the glass in the DFT code, once with HSE06 and twice with dielectric-dependent PBE0, 6 runs (107 atoms): 219 to 254 s each on 16 vCPUs (AMD EPYC).", "melt and quench of the insulator on the channel with PET-MAD, 10 runs (293 atoms): 754 to 2,366 s each on 16 vCPUs (AMD EPYC, Intel Xeon).", "r²SCAN relaxation of the stack in the DFT code, 10 runs (383 atoms): 491 to 1,265 s each on 16 vCPUs (AMD EPYC, Intel Xeon)."]}